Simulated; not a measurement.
{"material": "amorphous Nb₆₉Ta₁₈Ti₁₃ oxide", "family": "optical oxide films and glasses", "design": {"base": "Nb", "second": "Ti", "second_percent": 13, "third": "Ta", "third_percent": 18, "fourth": null, "fourth_percent": 0}, "nominal_atomic_percent": {"Nb": 20.09, "O": 70.89, "Ta": 5.24, "Ti": 3.78}, "method": "One cell of this glass, which learned potentials quenched from the melt and DFT then relaxed. One cell's values scatter about the glass's. Springs kept the hot anions from pairing. So fast a quench leaves more disorder than a real glass has, and the composition may really crystallise or unmix. VASP then calculated the cells in r²SCAN+rVV10 at one k-point, without spin. A cell counts as relaxed if no force is over 0.15 eV/Å. A learned potential proposes how the ions follow a strain or a field, and directions in which it slides are pinned. That can leave one cell's modulus a fifth too high. The moduli are Voigt's averages, an upper bound. Neighbours are counted within 1.32 times the cation's usual distance to its three nearest anions, and their means are over the cations. The mean bond length averages each kind of bond's median. The formation energy is from the elements' crystals and molecules, whose runs had their own cutoff and k-meshes, with no correction. The electrons' responses are plain r²SCAN's. The spectrum is of independent electrons on a finer mesh, with the empty bands raised by HSE06's shift. Tauc's line is fitted where α is 30,000 to 200,000 per cm, and no gap is given where it ends well below the cells' lowest transitions. The index is at 633 nm, from ε∞ in a finite field, with that spectrum's dispersion.", "check_against_measurements": {"summary": "Against measurements on dense films and bulk glasses of oxides and oxynitrides, this method's mean error, and its root-mean-square error in a change, were: density 1% low and 5% (45 cases); Young's modulus 18% low and 21% (29 cases); index 1% high and 3% (34 cases); dielectric constant κ 3% low and 37% (76 cases); Tauc gap 13% low and 23% (31 cases, and 1 with no value). Over amorphous materials of all sorts, they were 1% high and 2% for 50 bond lengths, and 1% high and 13% for 53 coordination numbers. No formation energy or thermal conductivity was compared.", "properties": {"density": {"bar": "met", "least_change_taken_as_resolved": "12%"}, "Young's modulus": {"bar": "missed, with an error in a change of 21% (23% among films), against a bar of 11% and 64% for predicting no change", "least_change_taken_as_resolved": "26%"}, "refractive index": {"bar": "missed, with an error in a change of 4.1% among films, against a bar of 3.5% and 19% for predicting no change", "least_change_taken_as_resolved": "7%"}, "dielectric constant κ": {"bar": "missed, with an error in a change of 37% (45% among films), against a bar of 15% and 90% for predicting no change", "least_change_taken_as_resolved": "57%"}, "Tauc gap": {"bar": "missed, with an error in a change of 23%, against a bar of 9% and 39% for predicting no change", "least_change_taken_as_resolved": "26%"}, "mean bond length": {"bar": "missed, with an error in a change of 2.7% among films, against a bar of 2% and 22% for predicting no change", "least_change_taken_as_resolved": "4%"}, "mean coordination number": {"bar": "missed, with an error in a change of 13% (15% among films), against a bar of 10% and 69% for predicting no change", "least_change_taken_as_resolved": "17%"}}}, "atoms_in_the_cell": {"Nb": 20, "O": 73, "Ta": 6, "Ti": 4}, "density_g_per_cm3": 4.88, "youngs_modulus_gpa": 68.765, "mean_coordination": 5.533, "mean_bond_length_angstrom": 1.939, "formation_energy_ev_per_atom": -2.935, "static_dielectric_constant": 25.218, "refractive_index": 2.18, "tauc_gap_ev": 4.251, "bulk_modulus_gpa": 52.503, "shear_modulus_gpa": 26.826, "electronic_dielectric_constant": 4.502, "hse06_gap_between_levels_at_gamma_ev": 4.339, "failures": [], "structure_from_the_learned_potential": {"cubic_cell_side_angstrom": 11.35, "positions_angstrom": {"Nb": [[3.421, 7.277, 11.085], [10.175, 9.69, 3.85], [6.164, 6.074, 1.432], [6.988, 11.041, 3.049], [5.01, 11.243, 7.384], [1.066, 11.023, 1.186], [11.25, 0.152, 9.513], [1.253, 3.097, 7.74], [7.824, 8.436, 7.39], [7.966, 6.067, 4.633], [3.376, 2.317, 5.12], [4.564, 5.091, 5.449], [0.201, 5.294, 10.806], [8.177, 4.074, 10.366], [10.082, 5.139, 7.575], [1.844, 3.191, 1.995], [4.529, 4.352, 8.797], [0.076, 5.434, 3.225], [10.343, 7.935, 0.76], [4.259, 9.269, 2.371]], "O": [[5.49, 10.346, 9.475], [5.23, 10.417, 3.555], [8.865, 5.372, 6.322], [3.331, 8.492, 3.784], [0.214, 3.591, 3.166], [9.558, 9.02, 7.333], [2.588, 4.155, 8.396], [6.985, 10.229, 7.193], [7.45, 6.499, 2.885], [10.149, 8.212, 2.847], [5.05, 3.214, 4.448], [6.378, 1.09, 8.142], [6.737, 2.882, 11.143], [2.104, 5.049, 2.466], [11.008, 6.833, 7.476], [4.226, 5.892, 3.804], [4.432, 3.023, 10.042], [6.437, 4.8, 9.226], [7.933, 9.404, 9.371], [6.124, 7.879, 10.833], [0.308, 9.162, 0.765], [1.757, 11.012, 10.625], [1.053, 3.895, 0.354], [8.328, 2.858, 2.112], [2.525, 1.974, 3.582], [5.92, 7.756, 7.962], [9.107, 2.384, 10.776], [2.032, 1.9, 6.568], [3.477, 0.13, 8.452], [4.333, 6.333, 9.216], [1.881, 6.4, 10.613], [2.822, 4.072, 5.448], [8.907, 4.061, 8.653], [3.934, 9.239, 0.293], [2.597, 10.519, 2.018], [3.808, 6.371, 6.607], [4.502, 5.878, 0.412], [4.419, 9.471, 6.823], [9.698, 4.808, 11.149], [7.454, 0.122, 10.743], [3.288, 8.609, 9.437], [3.633, 2.986, 1.37], [10.641, 0.029, 11.178], [1.048, 1.505, 1.395], [2.703, 7.529, 1.516], [8.474, 0.114, 1.858], [6.301, 5.708, 5.564], [5.32, 7.731, 2.117], [1.186, 6.633, 4.197], [7.033, 1.233, 4.139], [0.346, 9.924, 8.524], [4.272, 0.644, 11.318], [8.315, 10.099, 4.075], [6.173, 1.475, 1.759], [0.625, 1.84, 8.999], [2.014, 8.241, 7.115], [7.763, 4.089, 4.369], [7.334, 5.715, 11.335], [0.14, 4.604, 9.108], [5.995, 4.354, 2.12], [11.148, 10.831, 2.832], [11.224, 3.906, 6.676], [4.481, 0.858, 5.903], [4.898, 3.783, 7.111], [9.502, 0.387, 8.623], [8.146, 6.89, 8.614], [7.92, 7.746, 5.613], [9.835, 5.799, 4.065], [11.137, 6.192, 1.486], [6.295, 10.039, 1.375], [8.626, 8.678, 0.554], [10.68, 7.124, 10.495], [11.245, 9.305, 5.387]], "Ta": [[3.858, 7.926, 7.706], [3.76, 10.579, 10.201], [7.691, 11.238, 8.857], [6.795, 2.98, 3.328], [0.167, 8.619, 7.151], [8.02, 1.581, 0.741]], "Ti": [[7.098, 9.412, 11.188], [2.748, 6.791, 3.217], [4.931, 2.266, 0.37], [6.508, 6.68, 9.419]]}}, "structure_relaxed_by_dft": {"cubic_cell_side_angstrom": 11.355, "positions_angstrom": {"Nb": [[3.401, 7.28, 11.077], [10.195, 9.682, 3.864], [6.141, 6.058, 1.435], [7.008, 11.032, 3.066], [5.001, 11.247, 7.418], [1.058, 11.025, 1.194], [11.248, 0.152, 9.534], [1.244, 3.108, 7.757], [7.818, 8.438, 7.377], [7.968, 6.061, 4.626], [3.378, 2.316, 5.146], [4.576, 5.094, 5.437], [0.198, 5.289, 10.813], [8.163, 4.087, 10.372], [10.091, 5.146, 7.582], [1.846, 3.19, 2.011], [4.513, 4.363, 8.803], [0.088, 5.444, 3.228], [10.369, 7.936, 0.768], [4.273, 9.293, 2.362]], "O": [[5.481, 10.371, 9.448], [5.231, 10.442, 3.559], [8.91, 5.389, 6.295], [3.347, 8.496, 3.772], [0.219, 3.59, 3.168], [9.555, 9.028, 7.333], [2.579, 4.177, 8.412], [6.999, 10.242, 7.201], [7.421, 6.501, 2.887], [10.181, 8.208, 2.851], [5.067, 3.216, 4.456], [6.379, 1.108, 8.157], [6.744, 2.878, 11.136], [2.12, 5.042, 2.483], [11.01, 6.836, 7.514], [4.246, 5.888, 3.787], [4.438, 3.036, 10.057], [6.421, 4.828, 9.249], [7.906, 9.402, 9.385], [6.162, 7.886, 10.843], [0.34, 9.151, 0.762], [1.771, 11.018, 10.64], [1.067, 3.907, 0.358], [8.326, 2.858, 2.105], [2.533, 1.984, 3.597], [5.916, 7.777, 7.962], [9.098, 2.381, 10.756], [2.042, 1.913, 6.588], [3.452, 0.134, 8.462], [4.325, 6.356, 9.199], [1.873, 6.404, 10.575], [2.836, 4.084, 5.452], [8.888, 4.098, 8.654], [3.952, 9.232, 0.285], [2.611, 10.514, 2.007], [3.833, 6.386, 6.593], [4.51, 5.875, 0.366], [4.418, 9.488, 6.82], [9.707, 4.795, 11.15], [7.458, 0.101, 10.769], [3.287, 8.625, 9.441], [3.632, 2.972, 1.378], [10.646, 0.029, 11.21], [1.057, 1.504, 1.399], [2.666, 7.511, 1.488], [8.478, 0.115, 1.872], [6.319, 5.691, 5.592], [5.288, 7.717, 2.1], [1.197, 6.657, 4.186], [7.06, 1.229, 4.143], [0.341, 9.93, 8.548], [4.303, 0.641, 11.326], [8.329, 10.078, 4.084], [6.172, 1.486, 1.766], [0.624, 1.834, 9.01], [2.008, 8.233, 7.136], [7.753, 4.097, 4.347], [7.34, 5.705, 0.005], [0.129, 4.586, 9.11], [5.972, 4.33, 2.096], [11.161, 10.816, 2.828], [11.245, 3.918, 6.671], [4.504, 0.888, 5.935], [4.893, 3.79, 7.125], [9.506, 0.37, 8.654], [8.138, 6.898, 8.596], [7.909, 7.751, 5.605], [9.831, 5.81, 4.025], [11.161, 6.188, 1.477], [6.302, 10.036, 1.395], [8.654, 8.697, 0.569], [10.679, 7.121, 10.502], [11.271, 9.301, 5.396]], "Ta": [[3.852, 7.936, 7.702], [3.748, 10.588, 10.215], [7.677, 11.249, 8.869], [6.773, 2.964, 3.327], [0.157, 8.626, 7.169], [8.033, 1.583, 0.74]], "Ti": [[7.135, 9.421, 11.211], [2.759, 6.801, 3.201], [4.939, 2.277, 0.372], [6.489, 6.706, 9.417]]}}, "run_times": ["melt and quench on the learned potential PET-MAD-S 1.6 (with VASP's single points, to correct its pressure), 6 runs (96 to 103 atoms): 8,356 to 9,609 s each on 4 vCPUs (AMD EPYC).", "r²SCAN+rVV10 relaxation in VASP, 6 runs (96 to 103 atoms): 626 to 1,619 s each on 16 vCPUs (AMD EPYC, Intel Xeon).", "r²SCAN response to a field in VASP, 4 runs (103 atoms): 1,712 to 4,495 s each on 16 vCPUs (AMD EPYC, Intel Xeon).", "r²SCAN response to a field in VASP (again, by damped steps, as the Born charges had missed their sum rule), 2 runs (103 atoms): 2,911 to 6,015 s each on 16 vCPUs (AMD EPYC, Intel Xeon).", "r²SCAN+rVV10 force constants in VASP, 4 runs (103 atoms): 638 to 1,384 s each on 16 vCPUs (AMD EPYC, Intel Xeon).", "r²SCAN+rVV10 elastic constants in VASP, 6 runs (96 to 103 atoms): 1,057 to 2,577 s each on 16 vCPUs (AMD EPYC, Intel Xeon).", "HSE06 levels in VASP, 4 runs (103 atoms): 324 to 402 s each on 16 vCPUs (AMD EPYC, Intel Xeon).", "r²SCAN optical spectrum in VASP, 4 runs (103 atoms): 794 to 1,436 s each on 16 vCPUs (AMD EPYC, Intel Xeon)."]}